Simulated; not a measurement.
{"formula": "Pt2AlSi", "space_group": "P2_1/m", "property": "relaxed structure and formation energy", "method": {"name": "r²SCAN", "program": "our DFT code", "known_error": "On alloys and other crystals with few anions or none in our tests, it missed measured formation enthalpies by 0.05 eV per atom and volumes by 1.5% on average. Its competing phases and elements may have used any of our builds. Put on one zero, their energies agreed within 0.13 meV per atom in nine of ten, but about one magnetic run in fifty ended in another state."}, "notes": ["The values with spin–orbit coupling rest on a further run, with no atom moved. All the others leave it out. In our tests on six compounds, our DFT code and VASP differed by 0.01 eV per atom on average in the coupling's effect on the formation energy.", "The hull is built from a list of measured and predicted phases of these elements, in the same method. Most of those were relaxed by a learned potential and then loosely by DFT, which in a few left the potential's cell as it was.", "In our tests the cohesive energies of 22 transition metals missed by 0.4 eV per atom on average, and a compound carries its elements' errors in proportion.", "The states at the Fermi level are averaged over about 0.1 eV.", "The formation energy is relative to fcc Pt, fcc Al and diamond Si.", "Our list of phases has no other structure of this formula, so none was compared."], "values": {"formation_energy_eV_per_atom": -0.808, "energy_above_hull_meV_per_atom": 104, "cohesive_energy_eV_per_atom": 5.71, "band_gap_eV": 0.0, "states_at_fermi_level_per_eV_per_atom": 0.3, "unenhanced_sommerfeld_coefficient_mJ_per_K2_per_mol_of_atoms": 0.71, "density_g_per_cm3": 11.46, "volume_Å3_per_atom": 16.13, "magnetic_order": "none", "formation_energy_with_spin_orbit_eV_per_atom": -0.784, "band_gap_with_spin_orbit_eV": 0.0, "states_at_fermi_level_with_spin_orbit_per_eV_per_atom": 0.31, "dimensions_of_bonding": 3, "is_polar": false, "nearest_neighbours_Å": {"Pt–Si": 2.45, "Pt–Al": 2.61}, "neighbours": {"Pt": "3 Si (1 at 2.45, 1 at 2.46 and 1 at 2.49 Å), 3 Al (1 at 2.61 and 2 at 2.64 Å) and 2 Pt at 2.67 and 2.69 Å", "Al": "6 Pt (2 at 2.61 and 4 at 2.64 Å)", "Si": "6 Pt (2 at 2.45, 2 at 2.46 and 2 at 2.49 Å) [distorted trigonal prism]"}, "shortest_distances_of_other_pairs_Å": {"Al–Si": 3.35, "Si–Si": 3.37, "Al–Al": 3.42}, "lowest_mixture_of_other_formulas": [{"formula": "Pt4AlSi3", "space_group": "Pm", "share_of_atoms": 0.667, "formation_energy_eV_per_atom": -0.814, "structure_is_by_analogy": true}, {"formula": "PtAl", "space_group": "P2_13", "share_of_atoms": 0.333, "formation_energy_eV_per_atom": -1.11, "structure_is_from": "the Materials Project"}], "energy_above_that_mixture_meV_per_atom": 104}, "structure": {"cell": {"a": 3.8, "b": 5.366, "c": 6.335, "beta": 92.87}, "sites": [["Pt", "4f", 0.2229, 0.0008, 0.2247], ["Al", "2e", 0.7392, 0.25, 0.4214], ["Si", "2e", 0.2858, 0.25, 0.8964]], "relaxed_in": "r²SCAN", "before_relaxation": {"source": "a calculated one from the Alexandria database", "space_group": "P2_1/m", "cell": {"a": 3.834, "b": 5.405, "c": 6.349, "beta": 92.88}, "sites": [["Pt", "4f", 0.2207, 0.0008, 0.2258], ["Al", "2e", 0.7377, 0.25, 0.4198], ["Si", "2e", 0.2884, 0.25, 0.8968]]}}, "notes_on_the_results": {"notes": ["DFT reaches this structure both by itself and after a learned potential has taken the relaxation's first steps. No distortion of lower symmetry was looked for, except any that an order of spins or orbitals brings, so the crystal may be unstable against one.", "No lower state came from starting with parallel spins."]}, "run_times": {"relaxation_and_ground_state": ["The learned potential PET-MAD, first guess at the structure, which DFT may not use (8 atoms): 10 s on 4 vCPUs (AMD EPYC).", "Our DFT code, r²SCAN single point, 5 runs (8 atoms): from 15 s (72 k-points, spin-polarised) to 24 s (270 k-points, spin-polarised, light settings) on 4 vCPUs (Intel Xeon), summing to 96 s.", "Our DFT code, r²SCAN single point (8 atoms, 672 k-points): 6 s on 16 vCPUs (AMD EPYC).", "Our DFT code, r²SCAN relaxation, 2 runs (8 atoms, 7 steps): 22 s (300 k-points) and 25 s (672 k-points) on 16 vCPUs (Intel Xeon).", "Our DFT code, r²SCAN relaxation (8 atoms, 112 k-points, 5 steps): 15 s on 4 vCPUs (Intel Xeon).", "Our DFT code, r²SCAN single point with band energies (8 atoms, 360 k-points, bands at 496 k-points): 14 s on 16 vCPUs (Intel Xeon).", "Our DFT code, r²SCAN single point with density of states (8 atoms, 160 k-points, 1,280-point k-mesh for the density of states): 8 s on 16 vCPUs (Intel Xeon).", "Our DFT code, r²SCAN+SOC single point with density of states (8 atoms, 160 k-points, 1,280-point k-mesh for the density of states): 31 s on 16 vCPUs (Intel Xeon).", "Together these used 36 vCPU-minutes."]}}